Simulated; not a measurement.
{"formula": "Cu3O2(AsF6)", "space_group": "C2/m", "property": "magnetocrystalline anisotropy and orbital moments", "method": {"name": "r²SCAN with spin–orbit coupling, by second variation with a local stand-in for r²SCAN's exchange–correlation kernel in the spins' response", "program": "dft", "known_error": "On 20 ferromagnetic metals in our tests, given their measured structures and orders, it had the measured easy direction for 15 and the anisotropy constant within a factor of two for 10, but another order can reverse its sign."}, "notes": ["These values belong to the calculated collinear order, which may well not be the real one, and another order would have others.", "The finest k-mesh has 2,304 points, with 95 empty bands and a smearing of 0.1 eV.", "An element's sites are numbered as they come in the structure.", "The remaining notes are on the crystal's structure and ground state.", "r²SCAN+U+rVV10 can choose the wrong magnetic order, or give one to a crystal that really has none."], "caution": "Some of these results are doubtful; see the notes after them.", "values": {"anisotropy_constant_MJ_per_m3": null}, "structure": {"cell": {"a": 10.271, "b": 6.162, "c": 4.99, "beta": 90.27}, "sites": [["Cu", "2a", 0, 0, 0], ["Cu", "4e", 0.25, 0.25, 0], ["As", "2d", 0, 0.5, 0.5], ["O", "4i", 0.1691, 0, 0.9045], ["F", "4i", 0.4034, 0, 0.207], ["F", "8j", 0.099, 0.2997, 0.3636]], "relaxed_in": "r²SCAN+U+rVV10 (U = 3 eV on Cu)", "starting_structure": "a calculated one from the Alexandria database"}, "ground_state": {"method": "r²SCAN+U+rVV10", "program": "dft", "energy_above_hull_meV_per_atom": 216, "magnetic_order": "ferromagnetic", "kind_of_order_is_decided_in_this_method": false}, "notes_on_the_results": {"notes": ["None of the figures below is given as a value, since r²SCAN loses the gap that the crystal has in its ground state.", "Spin–orbit coupling is added to the collinear state by second variation. In r²SCAN the spin moments within atomic spheres are Cu1 0.36, Cu2 0.47, O 0.19 μB. This calculation leaves out the U, so its moments and gap differ from the ground state's. The net spin moment gives μ₀M = 0.15 T. The magnetic atoms are taken to be those of Cu2.", "The easiest direction comes out as b. Spins along [1 0 0.45] cost 0.029 meV per magnetic atom more, and along [−0.10 0 1], the hardest, 0.485. The barrier between the first two is K = 0.058 MJ/m³, to within about 0.029 from the k-points and their smearing.", "Orbital moments within atomic spheres, in second variation, with the spins along b and then along [1 0 0.45], and positive where parallel to the atom's spin: Cu1 0.079 and 0.037; Cu2 0.026 and 0.058; O −0.005 and −0.003 μB.", "The remaining notes are on the crystal's structure and ground state.", "The crystal's strongest bonds, judged by their lengths, formed layers before its relaxation, and now form a three-dimensional network.", "The magnetic order is undecided, since the lowest states are too close to rank with confidence.", "The gap depends on the order: in r²SCAN+U+rVV10 and on the same k-points, another state, with opposed spins and no net moment, has a gap that is 0.12 eV wider.", "The crystal comes out as a metal with its U, which suits insulators: a U favours moments, and an order of charges or orbitals that would open a gap can be missed."]}, "run_times": {"this_property": ["r²SCAN single point with force-theorem magnetic anisotropy, 3 runs (12 atoms, spin-polarised): from 23 s (90 k-points) to 3.2 min (288 k-points, 2,304-point k-mesh for the non-self-consistent bands) on 16 vCPUs (AMD EPYC), summing to 4.4 min.", "pymatgen, Ewald sums of magnetic dipoles: 1 s on 4 vCPUs (AMD EPYC).", "Together these used 70 vCPU-minutes."]}}